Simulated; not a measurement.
{"formula": "LiIn2PaS6", "space_group": "R3", "property": "spin–orbit splittings at the band edges", "method": {"name": "r²SCAN with spin–orbit coupling", "program": "dft", "known_error": "In our tests on 11 semiconductors with no atom heavier than tellurium, r²SCAN's split-off energies were typically 5% under the measured ones (in Carrier and Wei, arXiv:cond-mat/0403409), while its gaps are usually too narrow, and its spin splittings have had only one test against measurement (Sakano et al., arXiv:1205.3005)."}, "notes": ["The bands, and so the gap, were made self-consistent with spin–orbit coupling, with no atom moved.", "Coordinates of k are in the reciprocal axes of the conventional cell.", "The remaining notes are on the crystal's structure and ground state.", "Few compounds of Pa have been made, so a missing competing phase is likelier than usual.", "The gap in r²SCAN is typically 20 to 30% too narrow, by our tests.", "With spin–orbit coupling a gap in r²SCAN is usually too narrow, so it needn't be nearer the real one than the gap without."], "structure": {"cell": {"a": 6.591, "c": 18.058}, "sites": [["Li", "3a", 0, 0, 0], ["In", "3a", 0, 0, 0.1985], ["In", "3a", 0, 0, 0.7021], ["Pa", "3a", 0, 0, 0.5068], ["S", "9b", 0.0004, 0.6889, 0.5994], ["S", "9b", 0.0048, 0.3107, 0.0966]], "relaxed_in": "r²SCAN", "starting_structure": "a calculated one from the Alexandria database"}, "values": {"r²SCAN_gap_without_the_coupling_eV": 2.04, "r²SCAN_gap_with_the_coupling_eV": 1.89, "valence_top_at": "near k = (0.28, 0.28, 0.42)", "conduction_bottom_at": "near k = (0, 0, 0.75)", "valence_spin_splitting_meV": 60, "conduction_spin_splitting_meV": 43}, "ground_state": {"method": "r²SCAN", "program": "dft", "energy_above_hull_meV_per_atom": 80, "magnetic_order": "none"}, "notes_on_the_results": {"notes": ["Without the coupling, neither edge is a threefold level that lies clear of the other bands, so no split-off energy is given.", "Spins at the valence edge: the band's two branches lie 60 meV apart. The edge is a valley away from the k-points at which time reversal makes them meet, so it has no linear coefficient. Of such points the band comes nearest to the edge at the zone-boundary point k = (0, 0.5, 1), 77 meV lower, near which its branches part by 2αk, with α of 0.12 eV Å roughly across [1 −3 1] and next to nothing along it.", "Spins at the conduction edge: the band's two branches lie 43 meV apart, with their spins along [0 0 1]. The edge is a valley away from the k-points at which time reversal makes them meet, so it has no linear coefficient. Of such points the band comes nearest to the edge at the zone-boundary point k = (0, 0, 1.5), 27 meV higher, near which its branches part by 2αk, with α of 0.12 eV Å across [0 0 1] and 0.05 along it."]}, "run_times": {"this_property": ["r²SCAN+SOC single point with band energies (10 atoms, 50 k-points, with a search for the band edges over many further k-points): 32 s on 16 vCPUs (Intel Xeon)."]}}